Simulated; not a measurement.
{"formula": "YNiZn2", "space_group": "Cmcm", "property": "optical response and colour of a metal", "method": {"name": "r²SCAN", "program": "dft", "known_error": "In our tests on 21 metals, its reflectance near 633 nm missed the measured one by 4 percentage points in the median, but by 19 to 28 in copper, TiN and AuAl₂, and in an earlier test by 38 in VN."}, "notes": ["The spectrum is that of independent particles, without local fields or spin–orbit coupling. The free electrons' damping isn't calculated, but taken as 0.1 eV. The transitions between bands are smeared by 0.1 eV, and their lifetimes, which would smooth peaks and dips, are left out.", "A reflectance is a flat surface's at normal incidence, and the colour is that of its mirror reflection in daylight. They and ε are means over polarisations. The film is free-standing and has that mean ε, and the sunlight is AM1.5G. The sphere is far smaller than the wavelength, and a value for a range is a mean over photon energy. The dip is the lowest clear local minimum from 390 to 750 nm, and its place is only rough.", "The lowest plasmon is taken as the first energy at which ε₁ rises through zero with an ε₂ under 2, or under 5 if that zero is sharp. The strongest peak of energy loss can lie far higher. Over 8 eV ε₁ often grazes zero, so the plasmon can be many eV wide, and another zero could have counted. Its energy hasn't been tested against measurement."], "structure": {"cell": {"a": 3.974, "b": 9.378, "c": 7.186}, "sites": [["Y", "4c", 0, 0.0629, 0.25], ["Ni", "4c", 0, 0.7798, 0.25], ["Zn", "8f", 0, 0.3487, 0.055]], "relaxed_in": "r²SCAN", "starting_structure": "a calculated one from the Open Quantum Materials Database"}, "values": {"unscreened_plasma_energy_of_free_electrons_eV": 4.4, "least_unscreened_plasma_energy_over_polarisations_eV": 3.43, "polarisation_of_plasmon_and_onset": "along a", "lowest_plasmon_eV": 13.7, "interband_onset_eV": null, "reflectance_percent": {"450 nm": 59, "550 nm": 53, "633 nm": 51, "650 nm": 51}, "permittivity_at_633_nm": {"ε1": 1.1, "ε2": 17}, "dip_in_reflectance": {"wavelength_nm": 620, "reflectance_percent": 51}, "interband_ε2": {"0.5 eV": 66, "0.75 eV": 47, "1 eV": 32, "1.25 eV": 26, "1.5 eV": 20, "2 eV": 17, "3 eV": 15, "5 eV": 5.8}, "colour_CIELAB": {"L*": 78, "a*": -1, "b*": -5, "C*": 5}, "sunlight_absorbed_by_an_opaque_piece_percent": 38, "daylight_through_a_10_nm_film_percent": 22, "width_of_hyperbolic_range_eV": 0.0, "absorption_of_a_small_sphere_in_water_um2_per_um3": {"400 to 700 nm": 15, "700 to 1350 nm": 6.1}, "mean_interband_ε2_from_800_to_2500_nm": 35}, "ground_state": {"method": "r²SCAN", "program": "dft", "energy_above_hull_meV_per_atom": 4, "magnetic_order": "none"}, "notes_on_the_results": {"notes": ["The free electrons' plasma energy is 4.40 eV (5.1 along a, 3.4 along b and 4.6 along c). The plasmon is given for light polarised along a, where the crystal conducts best. With the transitions between bands, the lowest plasmon lies at 13.70 eV, where that polarisation's ε₁ rises through zero and ε₂, with the free electrons' part, is 0.62.", "Up to 8 eV, the mean ε₂ of the transitions between bands has a local peak of 21 at 2.3 eV. For light polarised along a, the ε₂ of the transitions between bands is already over 1 at 0.3 eV, the lowest energy that is looked at, so no onset is given. A clear window, in which it stays under 1 just above the plasmon, is looked for only where the plasmon lies under 5 eV.", "At 633 nm, by axis, ε is −5.1 + 17i along a, 8.0 + 23i along b and 0.50 + 11i along c. Depending on the polarisation, it reflects 58% along a, 52% along b and 43% along c, a contrast of 15 points.", "The absorption of a small sphere of it in water has no strong, clear peak between 0.5 and 5 eV, but rises to 85 μm² per μm³ by 5 eV. The sphere's plasmon needs ε₁ near −3.5 and a small ε₂.", "From 1.26 eV to 2.84 eV, ε₁ is negative for one polarisation and positive for another. But to count as hyperbolic it has to be larger in size than ε₂ in both, and no such range is 0.05 eV wide. Within that stretch it comes nearest at 2.44 eV, where ε is −7.1 + 17i along a, −5.2 + 31i along b and 4.6 + 13i along c."]}, "run_times": {"this_property": ["r²SCAN single point with independent-particle optics (8 atoms, 480 k-points, 61 empty bands, k·p interpolation between the k-points): 29 min on 4 vCPUs (AMD EPYC)."]}}